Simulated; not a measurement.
{"formula": "Th2CCl3", "space_group": "C2/m", "property": "band gap", "method": {"name": "HSE06, without phonons or spin–orbit coupling, but for the values that name the coupling", "program": "dft", "known_error": "In our tests on 27 semiconductors to which it gave under 1 eV, HSE06 missed the measured gap by 0.2 eV on average."}, "notes": ["HSE06's band edges were sought on its k-mesh, at points where the ground state's bands lie at or near their edges, and where its own levels pointed to a narrower gap. So a place that symmetry doesn't fix is usually taken from those bands, and is only rough.", "The change that spin–orbit coupling makes to the gap is from HSE06 made self-consistent with it.", "Coordinates of k are in the reciprocal axes of the conventional cell."], "values": {"band_gap_eV": 0.71, "gap_type": "indirect", "valence_top_at": "zone-boundary point k = (0.5, 0.5, 0)", "conduction_bottom_at": "zone-boundary point k = (0, 0, 0.5)", "least_direct_gap_eV": 0.98, "least_direct_gap_at": "near k = (0, 0.51, 0)", "band_gap_with_spin_orbit_eV": 0.66, "least_direct_gap_with_spin_orbit_eV": 0.96}, "structure": {"cell": {"a": 15.876, "b": 4.129, "c": 10.524, "beta": 117.23}, "sites": [["Th", "4i", 0.088, 0, 0.4497], ["Th", "4i", 0.3686, 0, 0.2108], ["C", "4i", 0.079, 0, 0.6678], ["Cl", "4i", 0.1642, 0, 0.0216], ["Cl", "4i", 0.2691, 0, 0.3857], ["Cl", "4i", 0.4463, 0, 0.7714]], "relaxed_in": "r²SCAN+rVV10", "starting_structure": "a calculated one from the Alexandria database"}, "ground_state": {"method": "r²SCAN+rVV10", "program": "dft", "energy_above_hull_meV_per_atom": 14, "band_gap_eV": 0.47, "band_gap_with_spin_orbit_eV": 0.45, "magnetic_order": "none"}, "run_times": {"this_property": ["HSE06 single point with band energies, 2 runs (12 atoms): 12 s (16 k-points, bands at 3 k-points) and 47 s (54 k-points, bands at 7 k-points) on 16 vCPUs.", "HSE06+SOC single point with band energies (12 atoms, 16 k-points, bands at 3 k-points): 96 s on 16 vCPUs (Intel Xeon).", "Together these used 41 vCPU-minutes."]}}